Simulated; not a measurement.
{"formula": "CeDyS3", "space_group": "Pnma", "property": "magnetic ground state among collinear orders", "method": {"name": "r²SCAN", "program": "our DFT code", "known_error": "On compounds of Ce, Yb and the actinides in our tests, it told rightly whether a magnet has a net moment or is an antiferromagnet in 29 of 41, and gave moments to 30 of 43 that have no magnetic order."}, "notes": ["The moments are spins alone, and a site's is that within a sphere whose radius is about 0.4 of its atom's shortest bond.", "Dy is calculated as trivalent, with its 4f electrons held in the core, so their moment and levels are left out. Its PAW file is pslibrary's, regenerated with an added f projector that was set by agreement with VASP.", "r²SCAN leaves the 4f electron of trivalent Ce at the Fermi level, which can make an insulator a metal. A partly filled 4f shell has several states in r²SCAN, and a calculation can end in one that is up to 0.1 eV per atom above the lowest.", "Beside the open 4f shell of trivalent Ce, Eu or Yb, the gap in r²SCAN usually opens at the 4f levels, and was 4 to 8 times too narrow in our tests on five oxides.", "The moment on Ce is the spin alone, without the orbital moment, which opposes the spin and is usually larger."], "caution": "Some of these results are doubtful; see the notes after them.", "values": {"magnetic_order_without_the_4f_moments_of_Dy": "ferromagnetic", "kind_of_order_is_decided_in_this_method": false, "net_moment_without_the_4f_moments_of_Dy_μB_per_formula_unit": 1.0, "magnetisation_without_the_4f_moments_of_Dy_T": 0.1, "site_moments_without_the_4f_moments_of_Dy_μB": {"Ce": 0.97}, "list_of_orders_from_another_structure_or_filling": [{"order": "spins opposed in all of the Ce–Ce pairs at 3.99 Å, all at 4.01 Å, none at 5.65 Å and half at 6.83 Å", "energy_meV_per_magnetic_atom": -114}, {"order": "spins opposed in all of the Ce–Ce pairs at 3.99 Å, none at 4.01 Å, all at 5.65 Å and half at 6.83 Å", "energy_meV_per_magnetic_atom": -114}, {"order": "spins opposed in all of the Ce–Ce pairs at 3.99 Å, half at 4.01 Å, half at 5.65 Å and half at 6.83 Å", "energy_meV_per_magnetic_atom": -113}, {"order": "spins opposed in none of the Ce–Ce pairs at 3.99 Å, all at 4.01 Å, all at 5.65 Å and none at 6.83 Å", "energy_meV_per_magnetic_atom": -80}, {"order": "parallel spins", "energy_meV_per_magnetic_atom": 0}]}, "structure": {"cell": {"a": 7.414, "b": 4.011, "c": 15.393}, "sites": [["Ce", "4c", 0.1425, 0.25, 0.2007], ["Dy", "4c", 0.2688, 0.25, 0.9563], ["S", "4c", 0.0122, 0.25, 0.3959], ["S", "4c", 0.1507, 0.25, 0.784], ["S", "4c", 0.3735, 0.25, 0.5618]], "relaxed_in": "r²SCAN", "starting_structure": "a calculated one from the Materials Project"}, "ground_state": {"method": "r²SCAN", "program": "our DFT code", "energy_above_hull_meV_per_atom": 3}, "notes_on_the_results": {"notes": ["By their coarse meshes of k-points, the list's energies can be several meV off.", "The magnetic order is undecided, since the lowest states are too close to rank with confidence. One of them has opposed spins and no net moment, and the values are for another. The pairs that S bridges at over 140° are Ce–S–Ce at 5.67 Å (156°).", "This is the lowest state found from 11 collinear starts. The list's distances and energies, per Ce, are from rougher runs with fewer k-points, on the structure to which parallel spins first relaxed. With the two compared states relaxed and with the full k-points, the best other state (spins opposed in none of the pairs at 3.99 Å, none at 4.01 Å, none at 5.65 Å and all at 6.83 Å) lies within 0.1 meV per Ce of it. The gap depends on the order: in r²SCAN and on the same k-points, another state, with opposed spins and no net moment, has a gap that is 0.06 eV wider. The list leaves out further states, from −0.9 up.", "Parallel spins gain 124 meV per Ce by a distortion that changes the crystal's symmetry, to which an opposed order led, and the comparison allows for that. Much of that gain may come from another filling of the f orbitals, and not from the atoms' moves.", "A distortion to a lower symmetry shifts atoms by up to 0.03 Å, which is averaged out in the structure that is given. Before that averaging, Ce has 8 S at 2.82 to 3.16 Å.", "The list is from before parallel spins gained 124 meV per Ce, so its differences hold much of that gain, and aren't couplings of the spins."]}}